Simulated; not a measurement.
{"formula": "Y2SiO5", "space_group": "C2/c", "property": "orbital make-up of the electronic states", "method": {"name": "r²SCAN, with Löwdin's projections of the states", "program": "our DFT code", "known_error": "In our tests on 61 crystals, our DFT code and VASP agreed within 0.05 eV on a centre and 1 point on a share nine times in ten, but another choice of orbitals often changes a share by 10 to 60% of itself, and typically moves a centre by 0.1 eV, or by 0.3 for an early metal's d and 0.7 for a metal's p."}, "notes": ["Our DFT code projects the states on free atoms' orbitals, made orthogonal by Löwdin's method, and our own script averages over energy, so counts and shares are approximate.", "A shell's centre is the mean energy of the middle 80% of its filled states, over all its element's atoms, and its marks are the means around their 10% and 90% points. Its count includes its share of the bonds, so a formally empty shell has one too.", "What a shell has below the lowest energy that is counted, as in the 2s bands of N, O and F, is left out, so its count can be short.", "Energies are from the valence-band top, and states are counted down to −12 eV. A shell may have gaps between its marks, so its centre is a mean and needn't be a level. Weight in a distant band can pull a mark far out, and the centre too.", "The shares of the highest filled and the lowest empty state are means over any states that are degenerate with them. Those within 0.3 eV can differ, since a flatter band nearby can outweigh that state.", "The d shell of Y is wide enough to take in part of the neighbours' states, so its weight in the filled states can be too high.", "The remaining notes are on the crystal's structure and ground state.", "The gap in r²SCAN is typically 20 to 30% too narrow, by our tests."], "caution": "Some of these results are doubtful; see the notes after them.", "values": {"filled_shells": {"Y 4d": {"electrons_per_atom": 1.1, "centre_eV": -2.33, "lower_mark_eV": -4.4, "upper_mark_eV": -0.8}, "Si 3p": {"electrons_per_atom": 0.9, "centre_eV": -3.79, "lower_mark_eV": -4.3, "upper_mark_eV": -2.1}, "O 2p": {"electrons_per_atom": 5.0, "centre_eV": -1.96, "lower_mark_eV": -4.4, "upper_mark_eV": -0.4}}, "shares_within_0.3_eV_of_the_valence_band_top_percent": {"O 2p": 94, "Y 4d": 3, "the rest": 2}, "shares_within_0.3_eV_of_the_conduction_band_bottom_percent": {"Y 4d": 36, "O 2p": 6, "Si 3p": 1, "the rest": 58}, "shares_of_the_highest_filled_state_percent": {"O 2p": 93, "Y 4d": 5, "the rest": 2}, "shares_of_the_lowest_empty_state_percent": {"Y 4d": 22, "O 2p": 3, "the rest": 74}}, "structure": {"cell": {"a": 14.434, "b": 6.736, "c": 10.424, "beta": 122.21}, "sites": [["Y", "8f", 0.0366, 0.2446, 0.4652], ["Y", "8f", 0.1415, 0.1237, 0.8351], ["Si", "8f", 0.1814, 0.4094, 0.3076], ["O", "8f", 0.0179, 0.0955, 0.8976], ["O", "8f", 0.0896, 0.4984, 0.1419], ["O", "8f", 0.1191, 0.2131, 0.3203], ["O", "8f", 0.2037, 0.1465, 0.6752], ["O", "8f", 0.2005, 0.4322, 0.9375]], "relaxed_in": "r²SCAN", "starting_structure": "a measured one from the Crystallography Open Database"}, "ground_state": {"method": "r²SCAN", "program": "our DFT code", "energy_above_hull_meV_per_atom": 0, "magnetic_order": "none"}, "notes_on_the_results": {"notes": ["The rest of the states lies in shells that aren't named, such as most elements' outer s, or in no orbital, as between the atoms. At the conduction-band bottom it is so large that the named shells are a poor description. Most metals' empty p shells aren't projected on, so their neighbours' counts and shares take in part of that weight."]}, "run_times": {"this_property": ["Our DFT code, r²SCAN single point with density of states (32 atoms, 5×5×5 k-mesh, 10×10×10 k-mesh for the density of states): 1.9 min on 16 vCPUs (Intel Xeon)."]}}